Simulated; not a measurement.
{"step": "cyclo[CCHCHCHCH]* → cyclo[CCCHCHCH]* + H*", "face": "Rh(211)", "about": "Part of a network of reactions for the thermal atomic layer deposition of Rh on itself. The slab was cut from the crystal at rev-vdW-DF2's lattice (a = 3.811 Å), and is 8.4 Å thick, with its lowest 50% of atoms held. It has (111) terraces three atoms wide, between (100) steps. In rev-vdW-DF2's tests of this slab with Cl, CO and an adatom, a finer k-mesh than the energies' moved an energy of adsorption by up to 0.02 eV (1.3%), a wider cell (where the site was the same) by 0.006 eV (0.4%), and more held layers by 0.03 eV (1.7%), where the percentages are of those energies' mean size. The clean slab has no moment in rev-vdW-DF2, but r²SCAN+rVV10 has a magnetic state that is 2 meV an atom lower, which isn't used.", "method": "Plane-wave PAW DFT in our DFT code. rev-vdW-DF2 made the structures and vibrations, from starts that learned potentials proposed, and r²SCAN+rVV10, optB88-vdW and RPBE are single points on those structures. optB88-vdW is close kin to rev-vdW-DF2, so their agreement shows little, and RPBE has no dispersion, so it binds large fragments too weakly. A star marks what is adsorbed. Each fragment is alone in its cell on a clean face, where a film that grows is crowded and rough. Energies are electronic, with no zero-point energy unless they say so. The slab is Rh72, with its lowest 36 atoms held, in a cell of 1.07 nm² by 25 Å, with a dipole correction. Its k-mesh is 2×2 shifted for structures and 3×3 for energies, which are extrapolated from a Gaussian smearing of 0.2 eV. Each energy had a search for lower electronic states. rev-vdW-DF2's also tested for a magnet, and the other methods have spin only where it found one. Wavenumbers are with the slab held still, so by the reduced mass the stretch of a bond to one of its atoms is too low, by up to about half where that atom is much the lighter. Reactants and products are each at their lowest found, and apart, from runs that aren't among those timed here. Atoms count as bonded within 1.22 times the sum of their covalent radii plus 0.1 Å, and hollows of different stacking aren't told apart.", "search": "The learned potential PET-MAD began 18 scans and 40 guesses with the bonds half made, and refined the lowest, which it also tried at 24 other places. Another learned potential climbed from 32 copies of the lowest tops. DFT tried 2 of the lowest paths, and a lower one may exist. Moves between sites and conformers are taken to be faster than the step. One calculator jumped between all these structures, which is the likely cause of any warning on its trajectory's energy.", "known_errors": ["Against 15 barriers of small molecules on Ru, Rh, Ir and NiAl, derived from measurements (three are those of functionals that match molecular beams, one of them RPBE), the mean absolute error was 0.41 eV (46% of the mean size) in rev-vdW-DF2, 0.50 (55%) in r²SCAN+rVV10, 0.35 (39%) in optB88-vdW and 0.16 (18%) in RPBE. On average rev-vdW-DF2 put the 7 from the gas 0.56 eV (77%) too low, the 5 splittings on the surface 0.29 eV (31%) too low and the 3 recombinations 0.28 eV (22%) too high. In rev-vdW-DF2, 29 differences between them of over 0.2 eV (0.87 on average) were 58% off, and 86% had the right sign. So rev-vdW-DF2 missed our pass mark (0.2 eV and 25%, with differences under 50% off and 85% right in sign). RPBE met it. Trends between faces are barely tested. No measured case had a halogen, a precursor or a large ligand, or was on Mo or a silicide.", "A random 162 steps were searched again on PET-MAD alone, about three times as hard and from another seed. In rev-vdW-DF2 its top was over 0.1 eV lower (about 14% of a typical barrier) in 24, and that much higher in 11. Only 10 of the lower ones were converged saddles that lead to the products, and those were at most 0.5 eV lower.", "As a test of the program alone, VASP made r²SCAN+rVV10 single points on the same structures for 1099 steps of smaller fragments without spin. Its barriers differed from our DFT code's by a mean 0.004 eV (0.6% of their mean size), and by at most 0.03."], "outcome": "The top is a saddle that was converged on DFT's forces, with a negative curvature along its mode. DFT relaxations from its two sides gave the structures before and after it. Those could stop at 0.05 eV/Å, so either may be a shelf and no true minimum.", "top_above_the_reactants_eV": {"rev-vdW-DF2": 0.83, "r²SCAN+rVV10": 0.91, "optB88-vdW": 0.9, "RPBE": 0.83, "range": "0.08 eV, 9% of their mean size (0.08 eV without RPBE)"}, "reaction_energy_eV": {"rev-vdW-DF2": 0.24, "r²SCAN+rVV10": 0.27, "optB88-vdW": 0.27, "RPBE": 0.31, "range": "0.07 eV, 26% of their mean size (0.03 eV without RPBE)", "signs": "agree"}, "rates": {"about": "By transition-state theory, at kT/h over the highest in free energy of the top and the two sides, with no tunnelling, diffusion or count of equivalent paths. Where two fragments meet, a constant is per site, and is to be multiplied by both coverages. The adsorbate's atoms vibrate harmonically on a rigid slab, with imaginary modes and those under 50 cm⁻¹ raised to that, which understates the entropy of what is loosely bound.", "°C": [200, 300, 400], "forward": {"rev-vdW-DF2_zero_point_change_to_the_top_eV": -0.16, "rev-vdW-DF2_prefactor_over_the_top_at_300_°C_per_s": "5.8e+12", "log10_rate_constant_per_s": {"rev-vdW-DF2": [5.5, 6.8, 7.7], "r²SCAN+rVV10": [4.6, 6.1, 7.2], "optB88-vdW": [4.8, 6.2, 7.3], "RPBE": [5.5, 6.8, 7.8], "range": [0.9, 0.7, 0.6], "range_without_RPBE": [0.9, 0.7, 0.5]}}, "backward": {"rev-vdW-DF2_zero_point_change_to_the_top_eV": -0.02, "rev-vdW-DF2_prefactor_over_the_top_at_300_°C_per_s": "7.0e+12", "log10_rate_constant_per_s": {"rev-vdW-DF2": [6.7, 7.8, 8.6], "r²SCAN+rVV10": [6.2, 7.4, 8.3], "optB88-vdW": [6.4, 7.6, 8.4], "RPBE": [7.5, 8.5, 9.2], "range": [1.3, 1.1, 0.9], "range_without_RPBE": [0.5, 0.4, 0.3]}}}, "in_rev-vdW-DF2": {"apart": {"cyclo[CCHCHCHCH]*": "C to 3 Rh; C to 1 Rh (×4)", "cyclo[CCCHCHCH]*": "C to 2 Rh (×2); C to 1 Rh (×3)", "H*": "H to 2 Rh"}, "along_the_path": {"before": {"eV_against_the_top_on_the_structures_mesh": -0.84, "parting_C8–H9_Å": 1.09, "bonded": "C to 3 Rh; C to 1 Rh (×4)"}, "top": {"eV_against_the_top_on_the_structures_mesh": 0.0, "parting_C8–H9_Å": 1.57, "bonded": "C to 2 Rh (×2); C to 1 Rh (×3); H to 1 Rh"}, "after": {"eV_against_the_top_on_the_structures_mesh": -0.55, "parting_C8–H9_Å": 3.05, "bonded": "C to 2 Rh (×2); C to 1 Rh (×3); H to 3 Rh"}}, "at_the_top": {"bonds_to_the_slab_Å": {"C1–Rh(s)": [1.98, 2.24], "C2–Rh(s)": [2.23], "C4–Rh(s)": [2.19], "C6–Rh(s)": [2.23], "C8–Rh(s)": [2.11, 2.11], "H9–Rh(s)": [1.62]}, "own_bonds_Å": {"C1–C2": 1.49, "C2–H3": 1.1, "C2–C4": 1.47, "C4–H5": 1.09, "C4–C6": 1.44, "C6–H7": 1.09, "C1–C8": 1.46, "C6–C8": 1.48}, "bader_charge_e": -0.47, "bader_charges_e": {"C1": -0.21, "C2": -0.1, "H3": 0.07, "C4": -0.1, "H5": 0.06, "C6": -0.09, "H7": 0.06, "C8": -0.18, "H9": 0.01}, "work_function_eV": {"clean": 5.15, "with_it": 4.62}, "d_band_centre_of_the_bonded_atoms_when_clean_eV": -1.76, "largest_move_of_a_slab_atom_Å": 0.27, "wavenumbers_cm-1": "782i 132 254 270 293 320 366 441 550 579 706 750 771 790 856 925 991 1003 1023 1141 1188 1268 1299 1843 2999 3060 3094", "structure_Å": "C1 0.00 0.00 0.47; C2 -1.19 -0.44 1.25; H3 -1.77 0.31 1.80; C4 -0.80 -1.71 1.87; H5 -1.30 -2.13 2.74; C6 0.54 -2.07 1.46; H7 1.18 -2.77 2.00; C8 1.06 -0.99 0.60; H9 2.48 -0.56 1.12; Rh(s) 0.39 -1.18 -1.40; Rh(s) 0.71 1.47 -0.66; Rh(s) -2.95 -1.13 0.06; Rh(s) -0.98 -2.97 0.09; Rh(s) 2.78 -0.38 -0.46"}}, "run_times": ["a search for a fragment's poses with the learned potential PET-MAD (81 atoms): 535 s on 16 vCPUs (Intel Xeon).", "a search for a step's saddles with the learned potential PET-MAD (81 atoms): 393 s on 16 vCPUs (AMD EPYC).", "rev-vdW-DF2 search for a saddle and its ends in our DFT code, with the learned potential PET-MAD choosing the steps (81 atoms): 712 s on 16 vCPUs (AMD EPYC).", "rev-vdW-DF2 relaxation of a slab in our DFT code (72 atoms): 34 s on 16 vCPUs (AMD EPYC).", "rev-vdW-DF2 single point on a slab in our DFT code, with a search for lower electronic states, 3 runs (72 to 81 atoms): 25 to 363 s each on 16 vCPUs (AMD EPYC).", "r²SCAN+rVV10 single point on a slab in our DFT code, with a search for lower electronic states, 2 runs (72 to 81 atoms): 122 to 338 s each on 16 vCPUs (AMD EPYC, Intel Xeon).", "optB88-vdW single point on a slab in our DFT code, with a search for lower electronic states, 2 runs (72 to 81 atoms): 38 to 92 s each on 16 vCPUs (AMD EPYC).", "RPBE single point on a slab in our DFT code, with a search for lower electronic states, 2 runs (72 to 81 atoms): 29 to 59 s each on 16 vCPUs (AMD EPYC, Intel Xeon).", "searches for saddles and their ends with a learned potential, and not DFT (81 atoms): 23 s on one shared H100.", "rev-vdW-DF2 force constants of an adsorbate by finite differences in our DFT code, 2 runs (81 atoms): 387 to 727 s each on 16 vCPUs (AMD EPYC)."]}